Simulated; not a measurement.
{"formula": "In3(PO4)2", "space_group": "I-43d", "property": "spin–orbit splittings at the band edges", "method": {"name": "r²SCAN with spin–orbit coupling", "program": "dft", "known_error": "In our tests on 11 semiconductors with no atom heavier than tellurium, r²SCAN's split-off energies were typically 5% under the measured ones (in Carrier and Wei, arXiv:cond-mat/0403409), while its gaps are usually too narrow, and its spin splittings have had only one test against measurement (Sakano et al., arXiv:1205.3005)."}, "notes": ["The bands, and so the gap, were made self-consistent with spin–orbit coupling, with no atom moved.", "The remaining notes are on the crystal's structure and ground state.", "The gap in r²SCAN is typically 20 to 30% too narrow, by our tests."], "structure": {"cell": {"a": 11.165}, "sites": [["In", "24d", 0.2558, 0, 0.25], ["P", "16c", 0.0452, 0.0452, 0.0452], ["O", "16c", 0.214, 0.214, 0.214], ["O", "48e", 0.0376, 0.3812, 0.1263]], "relaxed_in": "r²SCAN", "starting_structure": "a measured one from the Crystallography Open Database"}, "values": {"r²SCAN_gap_without_the_coupling_eV": 3.76, "r²SCAN_gap_with_the_coupling_eV": 3.76, "valence_top_at": "Γ", "conduction_bottom_at": "Γ", "valence_spin_splitting_meV": 0, "conduction_split_off_energy_eV": 0.011, "conduction_spin_splitting_meV": 0, "conduction_spin_splitting_coefficient_α_eV_Å": "under 0.05"}, "ground_state": {"method": "r²SCAN", "program": "dft", "energy_above_hull_meV_per_atom": 0, "magnetic_order": "none"}, "notes_on_the_results": {"notes": ["Without the coupling, the conduction edge at Γ is a threefold level. With it, the edge there is twofold, counting spins, and a fourfold level lies 11 meV higher, which is the split-off energy.", "Without the coupling, the valence edge isn't a threefold level that lies clear of the other bands, so it gets no split-off energy.", "Spins at the valence edge: the band's two branches lie within 1 meV of each other. At Γ the level is fourfold, or nearly, so no one linear coefficient describes it.", "Spins at the conduction edge: the band's two branches lie within 1 meV of each other. Near Γ they have no splitting that is linear in k, or one with a coefficient under 0.05 eV Å."]}, "run_times": {"this_property": ["r²SCAN+SOC single point with band energies (52 atoms, 3×3×3 k-mesh, with a search for the band edges over many further k-points): 3.8 min on 16 vCPUs (AMD EPYC)."]}}